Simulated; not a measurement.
{"material": "amorphous ZrO₂ on SiGe₃", "family": "amorphous insulators on silicon, germanium and other cubic channels", "design": {"channel": "SiGe3", "host": "Zr", "guest": null, "share": 0.2, "nitrogen": 0}, "what": "one periodic stack of amorphous ZrO₂ and SiGe₃(001), with two interfaces", "formula": "Zr39Ge64O94Si24", "method": "A stack is periodic, with two abrupt interfaces on SiGe₃(001), and has no native oxide, interlayer, hydrogen or fixed charge. The insulator has just enough extra anions to take the electrons of the faces' cut bonds. The channel is an unstrained, ordered cell of eight atoms, and not a random alloy. The insulator was melted and quenched between the faces by the learned potential PET-MAD, with every mass set to 25 u, under restraints that keep the channel whole, its back bonds free of anions, the anions apart and the film unpolarised. Then r²SCAN relaxed it for up to about eight steps at one k-point, with the channel's inner planes held, and lined up the two sides by the potentials at their atoms. The insulator's edges are medians over 6 cells of the glass alone, which PET-MAD quenched and r²SCAN relaxed. They are from PBE0 with 1/ε∞ of exact exchange, in one snapshot of PET-MAD's zero-point and 300 K vibrations. The channel's edges are HSE06's at r²SCAN's lattice, with the valence edge raised as spin–orbit coupling raises r²SCAN's. The code is our DFT code, but for the channel's lattice and spin–orbit shift and the glass's ε∞, which are VASP's.", "check_against_measurements": {"summary": "This method failed its check, against internal photoemission from one group on 12 channels and photoemission from seven groups on silicon. Between channels, a change in the insulator's conduction edge over the channel's valence edge was 0.68 eV off (root mean square), where 0.5 was allowed and predicting no change gives 0.70. A change of insulator was 0.69 eV off for electrons, against 0.64, and 0.87 for holes, against 0.92. Without silica, both were about twice as far off as predicting no change. Against internal photoemission, the conduction edges of insulators other than silica lay 0.5 eV too low on silicon, on average, and 0.5 eV too high on germanium. Barriers for holes were 0.7 eV too high on average, and Al₂O₃'s and HfO₂'s on silicon 0.9 to 2.3 eV too high. Nine of the alloy channels weren't compared, SiGe among them. The channel's gap, which the barrier for electrons subtracts, is unchecked, as are the density, the permittivity and the bonds.", "properties": {}}, "caveats": ["The potential feels no long-range field, and it sets where the ions near the interface end up, and so the interface's dipole. Melting eight pairs again in r²SCAN moved their mean barriers by up to 0.7 eV, and the standard errors leave that out.", "A stack has a gap if r²SCAN gives it over 0.3 eV at its one k-point. The others are averaged in, and the mean is unsound if they are the majority.", "By our own rule, a cell is partly crystallised if its cations' strongest Bragg peak is over half a perfect crystal's. Glassy ones have 0.15 to 0.4 of it, and some lie between.", "The hybrid's gaps of these glasses can miss those of real films by about 2 eV either way. Silica's is 9.9 eV against a measured 8.9 (Afanas'ev and Stesmans, 2000)."], "this_stack": {"electron_barrier_ev": 1.955, "hole_barrier_ev": 2.676, "r2scan_gap_at_one_k_point_ev": 0.477}, "mean_of_all_stacks": {"electron_barrier_ev": 1.693, "hole_barrier_ev": 2.937, "percent_with_a_gap": 90.0}, "partly_crystallised": false, "strongest_bragg_peak_of_the_cations": 0.439, "mean_atom_of_the_channel_faces": {"bonds_to_insulator_anions": 2.0, "bonds_to_insulator_cations": 0.0, "bonds_along_the_face": 0.0, "share_with_under_four_bonds": 0.062}, "largest_force_left_ev_angstrom": 0.461, "quench_ps": 13.8, "structure_from_learned_potential": {"lattice_angstrom": [[11.229, 0.0, 0.0], [0.0, 11.229, 0.0], [0.0, 0.0, 30.698]], "sites_fractional": [["Ge", 0.0148, 0.9804, 0.4538], ["Ge", 0.268, 0.2877, 0.4607], ["Ge", 0.0129, 0.5113, 0.4632], ["Ge", 0.2247, 0.7264, 0.4536], ["Ge", 0.5151, 0.0227, 0.4532], ["Ge", 0.7294, 0.227, 0.4533], ["Ge", 0.5021, 0.4876, 0.4575], ["Ge", 0.7892, 0.781, 0.4603], ["Ge", 0.3656, 0.1316, 0.4118], ["Ge", 0.3769, 0.619, 0.4121], ["Ge", 0.8838, 0.12, 0.4127], ["Ge", 0.8725, 0.6205, 0.4144], ["Si", 0.1261, 0.3835, 0.4126], ["Si", 0.1293, 0.8657, 0.4044], ["Si", 0.6278, 0.3733, 0.4085], ["Si", 0.6344, 0.878, 0.4136], ["Si", 0.2502, 0.9997, 0.3658], ["Si", 0.2488, 0.5, 0.3661], ["Si", 0.7532, 0.9998, 0.367], ["Si", 0.7502, 0.4997, 0.3669], ["Ge", 0.0036, 0.2535, 0.368], ["Ge", 0.9955, 0.7436, 0.365], ["Ge", 0.4976, 0.2505, 0.3656], ["Ge", 0.504, 0.7527, 0.3688], ["Ge", 0.1264, 0.1236, 0.3201], ["Ge", 0.3736, 0.3764, 0.3201], ["Ge", 0.1264, 0.6236, 0.3201], ["Ge", 0.3736, 0.8764, 0.3201], ["Ge", 0.6264, 0.1236, 0.3201], ["Ge", 0.8736, 0.3764, 0.3201], ["Ge", 0.6264, 0.6236, 0.3201], ["Ge", 0.8736, 0.8764, 0.3201], ["Ge", 0.0014, 0.9986, 0.2733], ["Ge", 0.2486, 0.2514, 0.2733], ["Ge", 0.0014, 0.4986, 0.2733], ["Ge", 0.2486, 0.7514, 0.2733], ["Ge", 0.5014, 0.9986, 0.2733], ["Ge", 0.7486, 0.2514, 0.2733], ["Ge", 0.5014, 0.4986, 0.2733], ["Ge", 0.7486, 0.7514, 0.2733], ["Ge", 0.3736, 0.1236, 0.2276], ["Ge", 0.3736, 0.6236, 0.2276], ["Ge", 0.8736, 0.1236, 0.2276], ["Ge", 0.8736, 0.6236, 0.2276], ["Si", 0.1264, 0.3764, 0.2276], ["Si", 0.1264, 0.8764, 0.2276], ["Si", 0.6264, 0.3764, 0.2276], ["Si", 0.6264, 0.8764, 0.2276], ["Si", 0.2486, 0.9986, 0.1829], ["Si", 0.2486, 0.4986, 0.1829], ["Si", 0.7486, 0.9986, 0.1829], ["Si", 0.7486, 0.4986, 0.1829], ["Ge", 0.0014, 0.2514, 0.1829], ["Ge", 0.0014, 0.7514, 0.1829], ["Ge", 0.5014, 0.2514, 0.1829], ["Ge", 0.5014, 0.7514, 0.1829], ["Ge", 0.1264, 0.1236, 0.1372], ["Ge", 0.3736, 0.3764, 0.1372], ["Ge", 0.1264, 0.6236, 0.1372], ["Ge", 0.3736, 0.8764, 0.1372], ["Ge", 0.6264, 0.1236, 0.1372], ["Ge", 0.8736, 0.3764, 0.1372], ["Ge", 0.6264, 0.6236, 0.1372], ["Ge", 0.8736, 0.8764, 0.1372], ["Ge", 0.9998, 1.0, 0.0865], ["Ge", 0.2519, 0.253, 0.0904], ["Ge", 0.0015, 0.502, 0.0872], ["Ge", 0.24, 0.7555, 0.087], ["Ge", 0.5025, 0.998, 0.0903], ["Ge", 0.7474, 0.2528, 0.0876], ["Ge", 0.5006, 0.4969, 0.092], ["Ge", 0.76, 0.7418, 0.092], ["Ge", 0.3779, 0.1267, 0.0445], ["Ge", 0.3606, 0.6095, 0.0481], ["Ge", 0.8662, 0.1214, 0.0392], ["Ge", 0.8682, 0.6198, 0.0377], ["Si", 0.1375, 0.3832, 0.0438], ["Si", 0.1281, 0.8875, 0.0353], ["Si", 0.6382, 0.3986, 0.0446], ["Si", 0.6344, 0.8664, 0.0515], ["Si", 0.238, 0.0389, 0.9942], ["Si", 0.276, 0.4793, 0.9934], ["Si", 0.7407, 0.9755, 0.999], ["Si", 0.7122, 0.5404, 0.9845], ["Ge", 0.0256, 0.2412, 0.0021], ["Ge", 0.9717, 0.7798, 0.9895], ["Ge", 0.4979, 0.2794, 0.0036], ["Ge", 0.5088, 0.7259, 0.0137], ["O", 0.1181, 0.6245, 0.4739], ["O", 0.9833, 0.7465, 0.932], ["O", 0.831, 0.5968, 0.5997], ["Zr", 0.3011, 0.0243, 0.6295], ["O", 0.0179, 0.4919, 0.8845], ["O", 0.8766, 0.1002, 0.579], ["O", 0.067, 0.3381, 0.6028], ["O", 0.7603, 0.2768, 0.7436], ["Zr", 0.6848, 0.2833, 0.8977], ["O", 0.165, 0.6483, 0.8462], ["O", 0.436, 0.8231, 0.9763], ["O", 0.9132, 0.6477, 0.7139], ["Zr", 0.0527, 0.8074, 0.8705], ["O", 0.1401, 0.9164, 0.9094], ["Zr", 0.8591, 0.1257, 0.7263], ["O", 0.9587, 0.8462, 0.5784], ["O", 0.1225, 0.0163, 0.4936], ["O", 0.2404, 0.5535, 0.9501], ["O", 0.4415, 0.439, 0.6999], ["O", 0.3973, 0.6597, 0.8503], ["O", 0.2225, 0.2893, 0.7366], ["O", 0.9227, 0.9328, 0.7048], ["O", 0.4477, 0.8114, 0.7855], ["O", 0.2275, 0.3537, 0.8987], ["O", 0.5322, 0.29, 0.8553], ["Zr", 0.7058, 0.4914, 0.6385], ["O", 0.9611, 0.431, 0.6738], ["Zr", 0.7893, 0.7579, 0.5759], ["O", 0.7263, 0.8424, 0.8375], ["O", 0.799, 0.8628, 0.6343], ["O", 0.766, 0.7246, 0.512], ["Zr", 0.9133, 0.0054, 0.6313], ["O", 0.1317, 0.131, 0.9827], ["O", 0.321, 0.0335, 0.9504], ["O", 0.3247, 0.4031, 0.595], ["O", 0.0657, 0.3477, 0.8214], ["O", 0.0948, 0.9636, 0.6384], ["O", 0.0037, 0.3121, 0.9525], ["Zr", 0.7979, 0.7716, 0.6937], ["Zr", 0.2731, 0.5343, 0.8837], ["O", 0.6769, 0.6749, 0.6595], ["Zr", 0.0824, 0.2919, 0.6766], ["O", 0.6843, 0.4532, 0.8717], ["O", 0.2129, 0.4954, 0.6786], ["Zr", 0.583, 0.9176, 0.7529], ["O", 0.6108, 0.8274, 0.9105], ["O", 0.2925, 0.1062, 0.5692], ["O", 0.1056, 0.1423, 0.8612], ["Zr", 0.5979, 0.3507, 0.7248], ["O", 0.7777, 0.6325, 0.9479], ["Zr", 0.8827, 0.4341, 0.7326], ["O", 0.8364, 0.6581, 0.8705], ["O", 0.4196, 0.1475, 0.671], ["Zr", 0.7662, 0.2279, 0.5642], ["O", 0.275, 0.5968, 0.7579], ["Zr", 0.0254, 0.5377, 0.8175], ["O", 0.6253, 0.121, 0.4741], ["O", 0.0866, 0.6112, 0.5873], ["Zr", 0.3184, 0.1266, 0.7254], ["Zr", 0.2228, 0.2744, 0.5785], ["O", 0.6162, 0.1644, 0.5857], ["O", 0.1611, 0.7813, 0.7466], ["Zr", 0.587, 0.1168, 0.6459], ["O", 0.6375, 0.0204, 0.9659], ["Zr", 0.7902, 0.6849, 0.8029], ["O", 0.7196, 0.4812, 0.7066], ["Zr", 0.3812, 0.5089, 0.6428], ["O", 0.4008, 0.3701, 0.4706], ["Zr", 0.4839, 0.9468, 0.9375], ["O", 0.3932, 0.6867, 0.6412], ["O", 0.3998, 0.9, 0.8809], ["Zr", 0.7897, 0.0163, 0.8284], ["Zr", 0.5357, 0.7919, 0.6358], ["O", 0.851, 0.5115, 0.797], ["Zr", 0.7898, 0.7965, 0.908], ["O", 0.0562, 0.4988, 0.7554], ["O", 0.9861, 0.2718, 0.7387], ["O", 0.8611, 0.3176, 0.8866], ["O", 0.8068, 0.3742, 0.5972], ["O", 0.7292, 0.0256, 0.764], ["O", 0.1292, 0.0743, 0.7377], ["Zr", 0.1207, 0.6175, 0.7111], ["O", 0.6206, 0.295, 0.6647], ["O", 0.6208, 0.6506, 0.8294], ["Zr", 0.1083, 0.9145, 0.7056], ["O", 0.3826, 0.136, 0.8776], ["O", 0.7244, 0.1282, 0.8707], ["Zr", 0.109, 0.7827, 0.6015], ["O", 0.6163, 0.784, 0.58], ["O", 0.5816, 0.605, 0.9853], ["O", 0.5974, 0.8861, 0.6909], ["O", 0.4741, 0.9662, 0.6231], ["O", 0.0998, 0.749, 0.6657], ["O", 0.1877, 0.8813, 0.8288], ["Zr", 0.8396, 0.5011, 0.9032], ["Zr", 0.2819, 0.7425, 0.7973], ["Zr", 0.5339, 0.8083, 0.8474], ["O", 0.4379, 0.4701, 0.9004], ["O", 0.5445, 0.2485, 0.9463], ["O", 0.2833, 0.964, 0.6927], ["O", 0.4536, 0.2596, 0.7609], ["Zr", 0.2409, 0.0129, 0.8721], ["O", 0.9319, 0.0955, 0.7946], ["Zr", 0.3969, 0.2964, 0.9077], ["O", 0.4601, 0.0433, 0.753], ["Zr", 0.2723, 0.9625, 0.5248], ["O", 0.4309, 0.9812, 0.4982], ["O", 0.9648, 0.1572, 0.669], ["O", 0.7514, 0.0832, 0.6713], ["Zr", 0.0957, 0.1871, 0.791], ["O", 0.2095, 0.1922, 0.6445], ["O", 0.5291, 0.4674, 0.7757], ["O", 0.7389, 0.419, 0.9546], ["O", 0.9698, 0.7198, 0.8105], ["Zr", 0.9711, 0.4804, 0.5811], ["O", 0.9716, 0.4689, 0.5163], ["O", 0.9001, 0.8883, 0.4751], ["Zr", 0.3405, 0.4261, 0.7566], ["O", 0.55, 0.5002, 0.6164], ["O", 0.367, 0.365, 0.9792], ["O", 0.834, 0.8824, 0.9727], ["Zr", 0.5232, 0.5, 0.8387], ["O", 0.5661, 0.9933, 0.825], ["O", 0.2817, 0.1194, 0.8018], ["Zr", 0.0479, 0.3011, 0.8886], ["O", 0.717, 0.7758, 0.7533], ["O", 0.2571, 0.8797, 0.5847], ["O", 0.3329, 0.4408, 0.8244], ["O", 0.2066, 0.277, 0.5125], ["O", 0.2617, 0.7952, 0.502], ["O", 0.9049, 0.9136, 0.8729], ["Zr", 0.4606, 0.142, 0.8144], ["O", 0.7825, 0.2809, 0.5026]]}, "structure_after_r2scan": {"lattice_angstrom": [[11.229, 0.0, 0.0], [0.0, 11.229, 0.0], [0.0, 0.0, 30.698]], "sites_fractional": [["Ge", 0.0126, 0.9795, 0.4536], ["Ge", 0.262, 0.2855, 0.4622], ["Ge", 0.0168, 0.5166, 0.4616], ["Ge", 0.2333, 0.7239, 0.452], ["Ge", 0.5089, 0.0245, 0.4557], ["Ge", 0.7217, 0.2371, 0.4567], ["Ge", 0.4974, 0.4872, 0.478], ["Ge", 0.7833, 0.7837, 0.4582], ["Ge", 0.3639, 0.132, 0.4119], ["Ge", 0.3916, 0.6065, 0.4135], ["Ge", 0.8798, 0.127, 0.4142], ["Ge", 0.8712, 0.622, 0.4137], ["Si", 0.1269, 0.3831, 0.4122], ["Si", 0.1313, 0.866, 0.4039], ["Si", 0.6162, 0.3884, 0.4124], ["Si", 0.6284, 0.8811, 0.4137], ["Si", 0.2507, 0.0007, 0.3654], ["Si", 0.2524, 0.5027, 0.3672], ["Si", 0.752, 0.0018, 0.3683], ["Si", 0.7472, 0.4977, 0.3674], ["Ge", 0.0032, 0.2543, 0.3679], ["Ge", 0.9965, 0.7444, 0.3655], ["Ge", 0.5006, 0.2552, 0.3676], ["Ge", 0.5024, 0.7514, 0.3686], ["Ge", 0.1264, 0.1236, 0.3201], ["Ge", 0.3736, 0.3764, 0.3201], ["Ge", 0.1264, 0.6236, 0.3201], ["Ge", 0.3736, 0.8764, 0.3201], ["Ge", 0.6264, 0.1236, 0.3201], ["Ge", 0.8736, 0.3764, 0.3201], ["Ge", 0.6264, 0.6236, 0.3201], ["Ge", 0.8736, 0.8764, 0.3201], ["Ge", 0.0014, 0.9986, 0.2733], ["Ge", 0.2486, 0.2514, 0.2733], ["Ge", 0.0014, 0.4986, 0.2733], ["Ge", 0.2486, 0.7514, 0.2733], ["Ge", 0.5014, 0.9986, 0.2733], ["Ge", 0.7486, 0.2514, 0.2733], ["Ge", 0.5014, 0.4986, 0.2733], ["Ge", 0.7486, 0.7514, 0.2733], ["Ge", 0.3736, 0.1236, 0.2276], ["Ge", 0.3736, 0.6236, 0.2276], ["Ge", 0.8736, 0.1236, 0.2276], ["Ge", 0.8736, 0.6236, 0.2276], ["Si", 0.1264, 0.3764, 0.2276], ["Si", 0.1264, 0.8764, 0.2276], ["Si", 0.6264, 0.3764, 0.2276], ["Si", 0.6264, 0.8764, 0.2276], ["Si", 0.2486, 0.9986, 0.1829], ["Si", 0.2486, 0.4986, 0.1829], ["Si", 0.7486, 0.9986, 0.1829], ["Si", 0.7486, 0.4986, 0.1829], ["Ge", 0.0014, 0.2514, 0.1829], ["Ge", 0.0014, 0.7514, 0.1829], ["Ge", 0.5014, 0.2514, 0.1829], ["Ge", 0.5014, 0.7514, 0.1829], ["Ge", 0.1264, 0.1236, 0.1372], ["Ge", 0.3736, 0.3764, 0.1372], ["Ge", 0.1264, 0.6236, 0.1372], ["Ge", 0.3736, 0.8764, 0.1372], ["Ge", 0.6264, 0.1236, 0.1372], ["Ge", 0.8736, 0.3764, 0.1372], ["Ge", 0.6264, 0.6236, 0.1372], ["Ge", 0.8736, 0.8764, 0.1372], ["Ge", 0.9993, 0.9982, 0.0867], ["Ge", 0.2521, 0.2524, 0.091], ["Ge", 0.0003, 0.5021, 0.088], ["Ge", 0.2394, 0.7538, 0.0878], ["Ge", 0.5026, 0.9968, 0.0912], ["Ge", 0.7471, 0.2519, 0.0883], ["Ge", 0.5009, 0.4962, 0.0925], ["Ge", 0.7605, 0.7408, 0.0921], ["Ge", 0.3782, 0.124, 0.0451], ["Ge", 0.36, 0.6085, 0.0487], ["Ge", 0.8626, 0.1179, 0.0394], ["Ge", 0.8673, 0.6176, 0.0373], ["Si", 0.133, 0.3799, 0.0446], ["Si", 0.1267, 0.8832, 0.0354], ["Si", 0.6369, 0.3959, 0.0447], ["Si", 0.6314, 0.8634, 0.0522], ["Si", 0.2368, 0.035, 0.9966], ["Si", 0.2722, 0.4761, 0.9956], ["Si", 0.7374, 0.9706, 0.0001], ["Si", 0.7122, 0.5359, 0.9867], ["Ge", 0.0228, 0.2356, 0.004], ["Ge", 0.9678, 0.7772, 0.9897], ["Ge", 0.4946, 0.2782, 0.0052], ["Ge", 0.5084, 0.7231, 0.014], ["O", 0.1219, 0.6288, 0.4732], ["O", 0.9795, 0.7457, 0.9321], ["O", 0.8307, 0.6117, 0.5973], ["Zr", 0.2806, 0.0226, 0.6314], ["O", 0.0115, 0.4922, 0.8875], ["O", 0.8773, 0.1132, 0.5814], ["O", 0.0605, 0.3505, 0.6052], ["O", 0.7562, 0.2834, 0.7484], ["Zr", 0.6795, 0.2818, 0.8992], ["O", 0.162, 0.6467, 0.8474], ["O", 0.4332, 0.8151, 0.9756], ["O", 0.8784, 0.6503, 0.7276], ["Zr", 0.0482, 0.8085, 0.8711], ["O", 0.1332, 0.92, 0.9098], ["Zr", 0.8527, 0.1334, 0.7294], ["O", 0.9581, 0.8424, 0.5701], ["O", 0.1185, 0.0139, 0.494], ["O", 0.2361, 0.5516, 0.9528], ["O", 0.4373, 0.4374, 0.7021], ["O", 0.3952, 0.6595, 0.8516], ["O", 0.2147, 0.288, 0.7375], ["O", 0.913, 0.938, 0.711], ["O", 0.4409, 0.8106, 0.7855], ["O", 0.222, 0.3541, 0.901], ["O", 0.5244, 0.2877, 0.8573], ["Zr", 0.7088, 0.5159, 0.6384], ["O", 0.9753, 0.461, 0.6814], ["Zr", 0.7887, 0.7711, 0.5727], ["O", 0.7215, 0.8419, 0.8358], ["O", 0.8141, 0.8643, 0.6347], ["O", 0.7529, 0.7321, 0.5102], ["Zr", 0.9044, 0.0239, 0.6355], ["O", 0.1321, 0.1286, 0.9856], ["O", 0.3186, 0.0273, 0.9527], ["O", 0.3244, 0.3937, 0.5958], ["O", 0.0608, 0.3498, 0.8238], ["O", 0.0817, 0.9615, 0.6415], ["O", 0.9977, 0.3021, 0.9537], ["Zr", 0.7962, 0.7846, 0.6964], ["Zr", 0.2687, 0.5339, 0.8864], ["O", 0.6708, 0.6871, 0.6632], ["Zr", 0.0823, 0.3051, 0.6794], ["O", 0.6754, 0.4515, 0.8729], ["O", 0.2109, 0.4834, 0.6787], ["Zr", 0.5738, 0.9239, 0.7537], ["O", 0.6073, 0.8245, 0.9097], ["O", 0.2738, 0.1041, 0.5712], ["O", 0.0983, 0.1424, 0.8626], ["Zr", 0.5911, 0.3482, 0.7276], ["O", 0.7764, 0.6302, 0.9492], ["Zr", 0.8753, 0.4385, 0.7369], ["O", 0.8238, 0.6564, 0.8699], ["O", 0.3984, 0.1296, 0.6706], ["Zr", 0.756, 0.2338, 0.5704], ["O", 0.2766, 0.5951, 0.7559], ["Zr", 0.0199, 0.5386, 0.821], ["O", 0.62, 0.1254, 0.4734], ["O", 0.0851, 0.6111, 0.5893], ["Zr", 0.3045, 0.1216, 0.7268], ["Zr", 0.2112, 0.2749, 0.5794], ["O", 0.6162, 0.1515, 0.5923], ["O", 0.149, 0.771, 0.7478], ["Zr", 0.574, 0.0896, 0.6507], ["O", 0.6349, 0.0152, 0.9666], ["Zr", 0.7875, 0.6875, 0.7996], ["O", 0.7184, 0.4675, 0.7018], ["Zr", 0.3792, 0.5, 0.6441], ["O", 0.3947, 0.3637, 0.4724], ["Zr", 0.4802, 0.942, 0.938], ["O", 0.388, 0.6779, 0.6427], ["O", 0.3962, 0.8998, 0.881], ["Zr", 0.7807, 0.0172, 0.8292], ["Zr", 0.5234, 0.7923, 0.6369], ["O", 0.846, 0.5092, 0.8001], ["Zr", 0.7855, 0.7937, 0.9081], ["O", 0.055, 0.5051, 0.7594], ["O", 0.9813, 0.2807, 0.7414], ["O", 0.8545, 0.3178, 0.8869], ["O", 0.8039, 0.3848, 0.6016], ["O", 0.7174, 0.0348, 0.765], ["O", 0.1193, 0.0706, 0.7411], ["Zr", 0.1123, 0.6056, 0.7096], ["O", 0.5892, 0.2499, 0.6775], ["O", 0.6169, 0.6491, 0.8267], ["Zr", 0.0966, 0.908, 0.7094], ["O", 0.3748, 0.1355, 0.8792], ["O", 0.7167, 0.1245, 0.8732], ["Zr", 0.0919, 0.7842, 0.6035], ["O", 0.6158, 0.7923, 0.5839], ["O", 0.5814, 0.6017, 0.9868], ["O", 0.5884, 0.9094, 0.6884], ["O", 0.4511, 0.9548, 0.6221], ["O", 0.0646, 0.7436, 0.6691], ["O", 0.183, 0.8786, 0.8292], ["Zr", 0.8308, 0.5016, 0.9033], ["Zr", 0.2769, 0.7368, 0.7965], ["Zr", 0.5294, 0.8055, 0.8468], ["O", 0.4323, 0.4692, 0.902], ["O", 0.5392, 0.247, 0.9481], ["O", 0.2671, 0.9554, 0.6948], ["O", 0.4432, 0.2572, 0.7631], ["Zr", 0.236, 0.0113, 0.8718], ["O", 0.9227, 0.0993, 0.7961], ["Zr", 0.3909, 0.2946, 0.9095], ["O", 0.4447, 0.0416, 0.7547], ["Zr", 0.2667, 0.9608, 0.526], ["O", 0.4281, 0.9947, 0.5028], ["O", 0.9599, 0.17, 0.6729], ["O", 0.7547, 0.083, 0.6722], ["Zr", 0.088, 0.1885, 0.7933], ["O", 0.195, 0.1948, 0.646], ["O", 0.5214, 0.463, 0.7781], ["O", 0.7363, 0.416, 0.9552], ["O", 0.9634, 0.7211, 0.8136], ["Zr", 0.9666, 0.4872, 0.5788], ["O", 0.9703, 0.4738, 0.5143], ["O", 0.8978, 0.886, 0.4732], ["Zr", 0.3356, 0.4235, 0.759], ["O", 0.5513, 0.4903, 0.6201], ["O", 0.3629, 0.363, 0.9812], ["O", 0.831, 0.8782, 0.974], ["Zr", 0.5181, 0.5017, 0.8403], ["O", 0.5594, 0.9928, 0.8246], ["O", 0.272, 0.1196, 0.8042], ["Zr", 0.0416, 0.3005, 0.8905], ["O", 0.7007, 0.786, 0.7528], ["O", 0.2389, 0.8756, 0.5851], ["O", 0.3257, 0.443, 0.8263], ["O", 0.1948, 0.2776, 0.5134], ["O", 0.2727, 0.7994, 0.4987], ["O", 0.8981, 0.9125, 0.8739], ["Zr", 0.452, 0.1423, 0.8159], ["O", 0.7682, 0.2829, 0.5084]]}, "definitions": "The barrier for holes is the channel's valence edge less the insulator's, and that for electrons is the insulator's conduction edge less the channel's. By our own rule, the glass's valence edge passes over one filled level for every 20 anions, which in oxides usually puts it 0.2 to 0.7 eV under the highest, and with nitrogen can put it further. Its conduction edge passes over up to as many empty levels that are spread over fewer than ten atoms.", "run_times": ["r²SCAN and HSE06 on the channel's crystal in our DFT code (8 atoms): 227 s on 16 vCPUs (AMD EPYC).", "melt, quench and vibrations of the glass with PET-MAD, 6 runs (99 atoms): 888 to 1,535 s each on 4 vCPUs (AMD EPYC, Intel Xeon).", "r²SCAN relaxation of the glass in our DFT code, 6 runs (99 atoms): 70 to 394 s each on 16 vCPUs (AMD EPYC, Intel Xeon).", "levels of the glass in our DFT code, once with HSE06 and twice with dielectric-dependent PBE0, 6 runs (99 atoms): 195 to 486 s each on 16 vCPUs (AMD EPYC, Intel Xeon).", "melt and quench of the insulator on the channel with PET-MAD, 10 runs (221 atoms): 616 to 1,174 s each on 16 vCPUs (AMD EPYC, Intel Xeon).", "r²SCAN relaxation of the stack in our DFT code, 10 runs (221 atoms): 166 to 935 s each on 16 vCPUs (AMD EPYC, Intel Xeon)."]}